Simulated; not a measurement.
{"formula": "Bi2SiO5", "space_group": "Pnma", "property": "spin–orbit splittings at the band edges", "method": {"name": "r²SCAN with spin–orbit coupling", "program": "dft", "known_error": "In our tests on 11 semiconductors with no atom heavier than tellurium, r²SCAN's split-off energies were typically 5% under the measured ones (in Carrier and Wei, arXiv:cond-mat/0403409), while its gaps are usually too narrow, and its spin splittings have had only one test against measurement (Sakano et al., arXiv:1205.3005)."}, "notes": ["The bands, and so the gap, were made self-consistent with spin–orbit coupling, with no atom moved.", "The crystal has an inversion, which with time reversal keeps every level twofold, so no band's spins are split.", "Coordinates of k are in the reciprocal axes of the conventional cell.", "The remaining notes are on the crystal's structure and ground state.", "With spin–orbit coupling a gap in r²SCAN is usually too narrow, so it needn't be nearer the real one than the gap without."], "structure": {"cell": {"a": 10.914, "b": 3.851, "c": 10.953}, "sites": [["Bi", "4c", 0.0578, 0.25, 0.2118], ["Bi", "4c", 0.1482, 0.25, 0.5381], ["Si", "4c", 0.2168, 0.25, 0.8484], ["O", "4c", 0.0049, 0.25, 0.3971], ["O", "4c", 0.0757, 0.25, 0.8016], ["O", "4c", 0.2492, 0.25, -0.003], ["O", "4c", 0.2647, 0.25, 0.359], ["O", "4c", 0.3243, 0.25, 0.7414]], "relaxed_in": "r²SCAN", "starting_structure": "a calculated one from the Materials Project"}, "values": {"r²SCAN_gap_without_the_coupling_eV": 2.97, "r²SCAN_gap_with_the_coupling_eV": 2.64, "valence_top_at": "zone-boundary point k = (0, 0.5, 0)", "conduction_bottom_at": "near k = (0, 0, 0.08)", "valence_spin_splitting_meV": 0, "valence_spin_splitting_coefficient_α_eV_Å": 0, "conduction_spin_splitting_meV": 0, "conduction_spin_splitting_coefficient_α_eV_Å": 0}, "ground_state": {"method": "r²SCAN", "program": "dft", "energy_above_hull_meV_per_atom": 115, "magnetic_order": "none"}, "notes_on_the_results": {"notes": ["Without the coupling, neither edge is a threefold level that lies clear of the other bands, so no split-off energy is given.", "The remaining notes are on the crystal's structure and ground state.", "Another structure of this formula, one from the Materials Project in space group Cmc2_1, lies 104 meV per atom below the crystal.", "Without spin–orbit coupling, a wide gap in r²SCAN of an oxide of Bi is typically within about 10% of the measured edge of absorption."]}, "run_times": {"this_property": ["r²SCAN+SOC single point with band energies (32 atoms, 24 k-points, with a search for the band edges over many further k-points): 37 s on 16 vCPUs (AMD EPYC)."]}}